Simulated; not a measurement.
{"material": "amorphous SiO₂/largely crystalline HfO₂ with an oxide layer of 75% Sr and 25% Sc", "family": "dipole layers between amorphous silica and largely crystalline hafnia", "design": {"dopant": "Sc", "codopant": "Sr", "share": 75}, "added_cations_1e14_per_cm2": {"Sc": 1.81, "Sr": 5.44}, "method": "Learned potentials made this structure. NEP89 quenched the two films, and PET-MAD relaxed them, and then, with every mass set to 25 u, melted the middle of the stack at 5000 K, held it at 3200 K for 4.5 ps, cooled it to 1400 K in 9 ps and then to 100 K, and relaxed it. r²SCAN at 500 eV (PAW, Γ point, dipole correction) then relaxed it for up to 12 steps, towards 0.12 eV/Å. Atoms tagged 0 stayed where the potentials put them, and those tagged 2 moved as one body. The undoped stacks' and crystalline oxides' values were calculated beforehand in the DFT code, with the same PAW files. A threshold shift is the vacuum step of a blank, which is the same stack with a layer of HfO₂, less this stack's.", "check_against_measurements": "This method missed its check: for six elements, differences between mean shifts were 0.32 V off, where 0.25 was allowed and predicting no change gives 0.44. That supports a large change's direction, and not its size. The other quantities are unchecked. Measured with Sc alone, in other stacks: −0.05 V for a whole film of its oxide, with fixed charge taken out (Adachi et al., ECS Transactions 11(4), 157, 2007). Measured with Sr alone, in other stacks: the most negative of five caps of unknown dose (Kirsch et al., Applied Physics Letters, 2008), whose shifts were 0.25 to 0.6 V in size (Sivasubramani et al., VLSI Symposium 2007).", "limits": "There is no silicon channel, gate metal or fixed charge, and the layer was put at the interface by hand. The potentials have no explicit long-range electrostatics. PET-MAD's energies favour large dipoles more than r²SCAN's do, so it probably exaggerates differences between layers. The slab's free faces can set its gap. The melt's height is fixed by an assumed volume for each oxide, which the added thickness mostly repeats.", "note": "This is one small glass. Its step scatters from glass to glass by 0.6 to 1.2 V, depending on the layer, so only the mean of many is a prediction. A state's shares are as the DFT code divides it among the atoms, and another division would give other shares.", "zero_of_the_shifts": "The blank only adds HfO₂ to HfO₂, which should shift nothing, yet its vacuum step lies 0.26 ± 0.05 V from that of the stack with no layer, for an unknown cause. So the zero of these shifts is unsure by about that much, and those from the blank were mostly more negative than the measured ones.", "threshold_shift_of_all_cells_V": {"mean": -0.955, "standard_error": 0.077, "cells": 127, "mean_from_the_stack_with_no_layer": -0.691}, "r2SCAN": {"vacuum_step_hafnia_less_silica_eV": -0.265, "slab_gap_eV": 4.0, "highest_filled_state_shares": {"O": 0.94, "Si": 0.04, "Hf": 0.0, "Sr": 0.01, "Sc": 0.0}, "lowest_empty_state_shares": {"O": 0.68, "Si": 0.2, "Hf": 0.06, "Sr": 0.06, "Sc": 0.0}, "threshold_shift_V": -1.559, "largest_force_left_eV_per_angstrom": 0.072, "dopants": {"Sc": {"effective_coordination_number": 4.51, "oxygen_bond_angstrom": 2.046, "share_of_its_oxygens_on_Si": 0.62, "share_of_its_oxygens_on_Hf": 0.38}, "Sr": {"effective_coordination_number": 4.84, "oxygen_bond_angstrom": 2.49, "share_of_its_oxygens_on_Si": 0.46, "share_of_its_oxygens_on_Hf": 0.54}}, "Si_O_Si_bridges": 42, "oxygens_on_one_Si": 12, "O_O_bonds": 0}, "structure_from_the_learned_potentials": {"cell_angstrom": [10.5, 10.5, 29.0], "elements": "O Si O O O O O O Si Si O O O Si O O O Si O O Si O O O Si Si O Si Si Si Si O O O O O O Si Si O Si O Si O O O O O Si Si O O O Si O O O Si O O Si O Si O O Si Si O O O O O Hf O O O Hf O O O O O O O O O Hf O Hf O O O O O O O Hf O O O O O Hf O Hf O O O Hf O Hf Hf Hf O O O Hf O Hf Hf O O O Hf Hf O Hf O Hf O O Hf O O O Hf O Hf Hf Hf O Hf O O Sr Sr O O O O O Sc O Sr Sr Sr O O O Sr Sc", "tags": "11000011000111110101000110110001100010001001010111000100100101010110100021211122221122221212212211122111121222221212111121122122212211111212211111111111111111111", "positions_angstrom": [[9.525, 1.813, 12.626], [0.898, 1.04, 9.33], [7.84, 9.416, 5.674], [8.157, 5.403, 7.463], [1.144, 0.239, 5.921], [3.814, 4.537, 5.661], [8.38, 6.928, 11.518], [6.799, 0.872, 9.698], [5.002, 1.686, 6.196], [2.759, 5.348, 6.624], [5.724, 2.92, 5.451], [6.65, 2.621, 12.36], [4.585, 9.882, 9.878], [3.211, 9.762, 10.793], [6.905, 4.841, 10.92], [2.622, 5.41, 11.378], [7.448, 3.324, 8.972], [8.365, 5.318, 11.315], [1.737, 1.59, 8.043], [3.585, 10.289, 12.261], [8.158, 5.497, 5.836], [0.932, 2.723, 5.723], [3.029, 6.828, 6.042], [9.243, 5.007, 9.897], [8.42, 8.511, 11.176], [9.995, 9.21, 8.726], [9.792, 8.563, 10.186], [0.397, 2.422, 12.027], [6.322, 9.556, 6.24], [4.019, 7.942, 6.658], [8.679, 4.283, 8.514], [4.836, 5.854, 10.095], [8.679, 4.754, 12.78], [1.177, 5.092, 6.523], [6.14, 9.698, 7.858], [0.122, 8.522, 5.678], [1.583, 1.891, 13.048], [4.744, 5.787, 8.52], [5.435, 4.437, 5.905], [9.903, 0.354, 8.776], [1.546, 5.19, 12.623], [5.652, 0.36, 5.58], [0.051, 3.935, 6.301], [4.717, 4.337, 12.243], [9.838, 3.474, 7.695], [5.239, 2.932, 10.136], [8.956, 8.503, 7.714], [1.964, 0.109, 10.084], [1.264, 1.321, 14.546], [6.243, 2.249, 9.076], [4.578, 7.365, 8.095], [5.369, 8.294, 5.826], [9.338, 4.465, 5.347], [4.219, 5.784, 11.641], [8.583, 6.984, 5.436], [2.973, 9.179, 6.568], [0.485, 2.142, 10.426], [1.333, 9.26, 6.525], [5.412, 1.902, 7.742], [0.571, 4.021, 12.083], [9.041, 8.372, 6.092], [4.532, 6.954, 12.612], [1.845, 1.586, 6.423], [7.136, 8.912, 10.273], [5.596, 4.886, 7.467], [5.914, 3.672, 11.428], [6.128, 9.91, 9.463], [3.397, 1.702, 6.014], [1.127, 10.21, 14.417], [3.217, 5.222, 8.207], [0.969, 8.95, 8.081], [6.674, 5.241, 5.206], [6.475, 7.721, 23.367], [10.291, 1.706, 15.138], [10.431, 5.982, 23.741], [0.746, 2.653, 18.476], [5.667, 7.908, 19.775], [7.392, 1.12, 14.471], [2.373, 9.478, 23.788], [5.178, 9.47, 23.737], [2.691, 4.223, 21.964], [10.472, 4.234, 21.777], [3.926, 9.388, 20.027], [6.564, 2.025, 19.374], [2.374, 5.972, 23.782], [7.947, 0.724, 21.976], [6.473, 0.721, 23.364], [7.619, 9.474, 23.794], [9.763, 2.979, 16.723], [10.478, 0.725, 21.78], [4.046, 6.092, 20.093], [10.423, 2.485, 23.731], [2.697, 0.723, 21.973], [0.618, 7.288, 15.59], [5.228, 7.715, 21.779], [7.95, 7.728, 21.983], [0.776, 9.196, 16.178], [0.783, 4.32, 16.257], [2.346, 1.91, 15.623], [5.221, 4.22, 21.771], [2.367, 2.477, 23.783], [1.672, 10.483, 17.765], [0.027, 4.223, 19.656], [9.258, 9.723, 20.117], [3.438, 9.117, 17.59], [10.48, 7.739, 21.788], [8.298, 3.601, 15.57], [7.944, 4.229, 21.971], [3.812, 5.972, 22.254], [7.614, 2.474, 23.782], [9.062, 5.978, 22.267], [1.224, 4.226, 23.361], [1.385, 6.077, 17.004], [5.227, 0.717, 21.776], [3.497, 3.541, 17.59], [5.176, 5.966, 23.733], [4.366, 5.392, 18.299], [6.575, 9.762, 19.445], [7.484, 4.472, 19.581], [3.135, 3.86, 15.511], [5.172, 2.473, 23.73], [8.99, 4.232, 18.2], [4.32, 0.526, 17.765], [1.229, 7.728, 23.371], [1.224, 0.727, 23.365], [9.13, 5.609, 20.214], [3.813, 9.474, 22.259], [7.619, 5.971, 23.792], [9.057, 2.478, 22.257], [8.741, 1.37, 17.607], [10.429, 9.486, 23.752], [3.808, 2.474, 22.253], [3.502, 2.007, 19.915], [2.988, 9.014, 15.762], [6.066, 4.44, 18.114], [8.297, 0.804, 19.418], [9.384, 9.303, 15.583], [6.469, 4.222, 23.359], [2.537, 1.858, 18.141], [9.066, 9.478, 22.271], [2.698, 7.726, 21.976], [5.093, 0.712, 19.658], [9.007, 2.608, 20.203], [6.754, 6.327, 19.694], [1.035, 9.033, 19.986], [6.413, 2.404, 16.69], [4.818, 3.135, 15.029], [3.275, 5.779, 16.533], [2.639, 8.272, 10.838], [1.316, 5.48, 18.91], [1.673, 8.016, 17.876], [8.998, 0.098, 14.122], [0.744, 6.583, 12.642], [9.312, 6.972, 14.007], [5.012, 1.259, 13.477], [2.748, 8.23, 13.395], [4.76, 7.568, 17.985], [8.658, 9.221, 12.586], [2.342, 4.802, 13.949], [1.215, 6.752, 9.994], [8.15, 2.928, 13.672]]}, "structure_after_r2SCAN": {"cell_angstrom": [10.5, 10.5, 29.0], "elements": "O Si O O O O O O Si Si O O O Si O O O Si O O Si O O O Si Si O Si Si Si Si O O O O O O Si Si O Si O Si O O O O O Si Si O O O Si O O O Si O O Si O Si O O Si Si O O O O O Hf O O O Hf O O O O O O O O O Hf O Hf O O O O O O O Hf O O O O O Hf O Hf O O O Hf O Hf Hf Hf O O O Hf O Hf Hf O O O Hf Hf O Hf O Hf O O Hf O O O Hf O Hf Hf Hf O Hf O O Sr Sr O O O O O Sc O Sr Sr Sr O O O Sr Sc", "tags": "11000011000111110101000110110001100010001001010111000100100101010110100021211122221122221212212211122111121222221212111121122122212211111212211111111111111111111", "positions_angstrom": [[9.546, 1.762, 12.612], [0.908, 1.019, 9.329], [7.84, 9.416, 5.674], [8.157, 5.403, 7.463], [1.144, 0.239, 5.921], [3.814, 4.537, 5.661], [8.37, 6.864, 11.474], [6.782, 0.869, 9.702], [5.002, 1.686, 6.196], [2.759, 5.348, 6.624], [5.724, 2.92, 5.451], [6.59, 2.544, 12.346], [4.585, 9.853, 9.871], [3.187, 9.678, 10.74], [6.921, 4.768, 10.922], [2.674, 5.453, 11.46], [7.448, 3.324, 8.972], [8.374, 5.251, 11.317], [1.737, 1.59, 8.043], [3.517, 10.173, 12.226], [8.158, 5.497, 5.836], [0.932, 2.723, 5.723], [3.029, 6.828, 6.042], [9.264, 4.974, 9.896], [8.418, 8.449, 11.151], [9.995, 9.21, 8.726], [9.786, 8.534, 10.172], [0.433, 2.364, 12.051], [6.322, 9.556, 6.24], [4.019, 7.942, 6.658], [8.679, 4.283, 8.514], [4.872, 5.836, 10.088], [8.703, 4.669, 12.766], [1.177, 5.092, 6.523], [6.14, 9.698, 7.858], [0.122, 8.522, 5.678], [1.589, 1.792, 13.081], [4.744, 5.787, 8.52], [5.435, 4.437, 5.905], [9.903, 0.354, 8.776], [1.584, 5.142, 12.684], [5.652, 0.36, 5.58], [0.051, 3.935, 6.301], [4.763, 4.392, 12.28], [9.838, 3.474, 7.695], [5.213, 2.934, 10.132], [8.956, 8.503, 7.714], [1.964, 0.054, 10.043], [1.266, 1.128, 14.54], [6.232, 2.254, 9.083], [4.578, 7.365, 8.095], [5.369, 8.294, 5.826], [9.338, 4.465, 5.347], [4.282, 5.825, 11.646], [8.583, 6.984, 5.436], [2.973, 9.179, 6.568], [0.527, 2.105, 10.444], [1.333, 9.26, 6.525], [5.412, 1.902, 7.742], [0.653, 3.958, 12.096], [9.041, 8.372, 6.092], [4.658, 7.03, 12.552], [1.845, 1.586, 6.423], [7.135, 8.897, 10.266], [5.596, 4.886, 7.467], [5.888, 3.642, 11.445], [6.126, 9.9, 9.461], [3.397, 1.702, 6.014], [1.134, 10.025, 14.335], [3.217, 5.222, 8.207], [0.969, 8.95, 8.081], [6.674, 5.241, 5.206], [6.258, 7.374, 23.308], [10.283, 1.463, 15.136], [10.214, 5.635, 23.681], [0.686, 2.469, 18.465], [5.594, 7.679, 19.764], [7.393, 0.956, 14.393], [2.156, 9.131, 23.728], [4.961, 9.123, 23.677], [2.475, 3.876, 21.904], [10.255, 3.887, 21.718], [3.87, 9.063, 19.953], [6.481, 1.747, 19.369], [2.157, 5.625, 23.722], [7.73, 0.377, 21.917], [6.256, 0.374, 23.304], [7.402, 9.128, 23.734], [9.715, 2.732, 16.704], [10.261, 0.378, 21.721], [3.699, 5.69, 20.011], [10.206, 2.138, 23.672], [2.48, 0.376, 21.913], [0.584, 7.05, 15.547], [5.011, 7.368, 21.719], [7.733, 7.381, 21.923], [0.802, 8.977, 16.103], [0.751, 4.05, 16.226], [2.317, 1.694, 15.647], [5.004, 3.873, 21.711], [2.15, 2.13, 23.723], [1.62, 10.239, 17.671], [-0.168, 3.992, 19.61], [9.126, 9.35, 20.039], [3.418, 8.892, 17.537], [10.263, 7.392, 21.728], [8.278, 3.376, 15.532], [7.727, 3.882, 21.911], [3.595, 5.625, 22.194], [7.398, 2.127, 23.723], [8.845, 5.631, 22.207], [1.007, 3.88, 23.301], [1.336, 5.832, 16.942], [5.01, 0.37, 21.716], [3.446, 3.277, 17.573], [4.96, 5.619, 23.673], [4.456, 5.19, 18.304], [6.503, 9.493, 19.41], [7.297, 4.015, 19.511], [3.132, 3.634, 15.52], [4.956, 2.126, 23.67], [8.837, 3.884, 18.162], [4.272, 0.297, 17.726], [1.013, 7.381, 23.311], [1.007, 0.38, 23.306], [8.826, 5.284, 20.166], [3.596, 9.126, 22.2], [7.402, 5.624, 23.732], [8.84, 2.131, 22.198], [8.677, 1.071, 17.561], [10.212, 9.139, 23.692], [3.591, 2.127, 22.193], [3.398, 1.705, 19.902], [3.003, 8.817, 15.687], [6.023, 4.002, 17.967], [8.223, 0.472, 19.36], [9.403, 9.103, 15.504], [6.253, 3.875, 23.299], [2.459, 1.628, 18.108], [8.849, 9.131, 22.212], [2.481, 7.379, 21.916], [4.997, 0.449, 19.628], [8.864, 2.29, 20.15], [6.314, 5.857, 19.571], [0.817, 8.342, 19.851], [6.364, 2.048, 16.601], [4.768, 2.857, 14.957], [3.262, 5.516, 16.584], [2.627, 8.186, 10.725], [0.827, 5.477, 18.835], [1.706, 7.776, 17.736], [9.029, -0.037, 14.106], [0.721, 6.504, 12.653], [9.234, 6.885, 14.025], [5.072, 1.014, 13.395], [2.726, 8.124, 13.336], [4.74, 7.354, 17.965], [8.674, 9.132, 12.563], [2.367, 4.762, 14.015], [1.139, 6.636, 10.05], [8.123, 2.814, 13.637]]}, "run_times": ["melt and quench of 2 cells with the learned potential PET-MAD, 64 runs (161 atoms): 1,983 to 5,101 s each on 4 vCPUs (AMD EPYC, Intel Xeon).", "r²SCAN relaxation, 127 runs (161 atoms): 94 to 748 s each on 16 vCPUs (AMD EPYC, Intel Xeon).", "HSE06 single point, 4 runs (161 atoms): 388 to 964 s each on 16 vCPUs (AMD EPYC, Intel Xeon)."]}